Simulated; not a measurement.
{"formula": "C2H3ClCu2N4S", "space_group": "C2/c", "property": "electric field gradients and quadrupole couplings", "method": {"name": "r²SCAN+rVV10", "program": "dft", "known_error": "In our tests on 74 crystals, 83 quadrupole couplings of various elements lay typically 10% from the measured ones, and within 25% four times in five, though small ones can be far off."}, "notes": ["The gradients are for atoms at rest. Vzz is the tensor's principal value of largest size. A coupling is the size of eQVzz/h, for the isotope's tabulated quadrupole moment Q (Stone, IAEA, INDC(NDS)-0833, 2021). A site's number counts its element's sites in the structure's order.", "Our tests had no ²H, and no ¹⁴N in a molecule. Where water or a CH₃, NH₃ or NH₄ group turns, a measured coupling is an average, and can be far smaller.", "The remaining notes are on the crystal's structure and ground state.", "r²SCAN+rVV10 puts Cu's and Ag's filled d levels too high, so such a compound's gap is typically 0.6 to 1.1 eV too narrow, and can close."], "caution": "Some of these results are doubtful; see the notes after them.", "values": {"sites": {"Cu1": {"Vzz_1e21_V_per_m2": 5.83, "asymmetry": 0.67, "Vzz_axis": "at 87° to its shortest bond (to N)", "isotope": "63Cu", "quadrupole_coupling_size_MHz": 31.0, "highest_NQR_line_MHz": 16.6}, "Cu2": {"Vzz_1e21_V_per_m2": -5.12, "asymmetry": 0.62, "Vzz_axis": "at 14° to its shortest bond (to N)", "isotope": "63Cu", "quadrupole_coupling_size_MHz": 27.3, "highest_NQR_line_MHz": 14.5}, "C1": {"Vzz_1e21_V_per_m2": 3.41, "asymmetry": 0.06}, "C2": {"Vzz_1e21_V_per_m2": 0.43, "asymmetry": 0.42}, "N1": {"Vzz_1e21_V_per_m2": 6.68, "asymmetry": 0.79, "isotope": "14N", "quadrupole_coupling_size_MHz": 3.3, "highest_NQR_line_MHz": 3.13}, "N2": {"Vzz_1e21_V_per_m2": 6.69, "asymmetry": 0.72, "isotope": "14N", "quadrupole_coupling_size_MHz": 3.31, "highest_NQR_line_MHz": 3.07}, "N3": {"Vzz_1e21_V_per_m2": 6.12, "asymmetry": 0.87, "isotope": "14N", "quadrupole_coupling_size_MHz": 3.03, "highest_NQR_line_MHz": 2.93}, "N4": {"Vzz_1e21_V_per_m2": 6.6, "asymmetry": 0.91, "isotope": "14N", "quadrupole_coupling_size_MHz": 3.26, "highest_NQR_line_MHz": 3.18}, "H1": {"Vzz_1e21_V_per_m2": 2.72, "asymmetry": 0.05, "isotope": "2H", "quadrupole_coupling_size_MHz": 0.188, "highest_NQR_line_MHz": 0.143}, "H2": {"Vzz_1e21_V_per_m2": 2.76, "asymmetry": 0.04, "isotope": "2H", "quadrupole_coupling_size_MHz": 0.191, "highest_NQR_line_MHz": 0.145}, "H3": {"Vzz_1e21_V_per_m2": 2.74, "asymmetry": 0.04, "isotope": "2H", "quadrupole_coupling_size_MHz": 0.189, "highest_NQR_line_MHz": 0.144}, "S": {"Vzz_1e21_V_per_m2": -22.0, "asymmetry": 0.79, "isotope": "33S", "quadrupole_coupling_size_MHz": 36.9, "highest_NQR_line_MHz": 20.3}, "Cl": {"Vzz_1e21_V_per_m2": 3.83, "asymmetry": 0.22, "isotope": "35Cl", "quadrupole_coupling_size_MHz": 7.57, "highest_NQR_line_MHz": 3.81}}}, "structure": {"cell": {"a": 11.388, "b": 6.917, "c": 17.15, "beta": 102.66}, "sites": [["Cu", "8f", 0.1365, 0.118, 0.0025], ["Cu", "8f", 0.1363, 0.2768, 0.8099], ["C", "8f", 0.0986, 0.3307, 0.4004], ["C", "8f", 0.1901, 0.1318, 0.6505], ["N", "8f", 0.009, 0.2028, 0.6521], ["N", "8f", 0.0116, 0.1477, 0.5793], ["N", "8f", 0.12, 0.1952, 0.6982], ["N", "8f", 0.1251, 0.0963, 0.5767], ["H", "8f", 0.0011, 0.3455, 0.3816], ["H", "8f", 0.1232, 0.1807, 0.4149], ["H", "8f", 0.1324, 0.4252, 0.4511], ["S", "8f", 0.156, 0.4021, 0.3143], ["Cl", "8f", 0.2212, 0.3709, 0.087]], "relaxed_in": "r²SCAN+rVV10", "starting_structure": "a measured one from the Crystallography Open Database"}, "ground_state": {"method": "r²SCAN+rVV10", "program": "dft", "energy_above_hull_meV_per_atom": 311, "magnetic_order": "none"}, "notes_on_the_results": {"notes": ["By Löwdin's projections, Cu1's d orbitals hold 9.78 electrons, and dxy + dx²−y² − (dxz + dyz)/2 − dz² is −0.03, with z along the axis of Vzz; Cu2's d orbitals hold 9.76 electrons, and dxy + dx²−y² − (dxz + dyz)/2 − dz² is −0.01, with z along the axis of Vzz. These counts move charge from anions to cations, so they compare only between sites with like neighbours, and to about 0.03 electron. A positive imbalance makes Vzz more positive, but uneven p orbitals, which aren't counted, often outweigh it.", "Where the asymmetry is near 1, Vzz's sign and axis say little."]}, "run_times": {"this_property": ["r²SCAN+rVV10 single point with electric field gradients (52 atoms, 72 k-points): 33 s on 16 vCPUs (AMD EPYC).", "r²SCAN+rVV10 single point (52 atoms, 72 k-points): 69 s on 16 vCPUs (AMD EPYC).", "Together these used 27 vCPU-minutes."]}}